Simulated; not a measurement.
{"material": "amorphous Si₂₆Ag₂₃Se₅₁", "family": "infrared chalcogenide glasses", "design": {"base": "Se", "second": "Si", "second_percent": 26, "third": "Ag", "third_percent": 23, "fourth": null, "fourth_percent": 0}, "nominal_atomic_percent": {"Ag": 23.0, "Se": 51.0, "Si": 26.0}, "method": "One cell of this glass, which learned potentials quenched from the melt and DFT then relaxed. One cell's values scatter about the glass's. The melts were cooled under a load, which was chosen to bring six trial glasses near their measured densities. So fast a quench leaves more disorder than a real glass has, and the composition may really crystallise or unmix. VASP then calculated the cells in r²SCAN+rVV10 at one k-point, without spin. A cell counts as relaxed if no force is over 0.15 eV/Å. A learned potential proposes how the ions follow a strain or a field, and directions in which it slides are pinned. That can leave one cell's modulus a fifth too high. The moduli are Voigt's averages, an upper bound. Neighbours are counted within 0.4 Å of the sum of their covalent radii but not across four-membered rings, and their means are over the atoms. The mean bond length averages each kind of bond's median. The formation energy is from the elements' crystals and molecules, whose runs had their own cutoff and k-meshes, with no correction. The electrons' responses are plain r²SCAN's. The spectrum is of independent electrons on a finer mesh, with the empty bands raised by HSE06's shift. Tauc's line is fitted where α is 100,000 to 400,000 per cm. The index is at 1550 nm, from that spectrum alone. The index leaves out the defects' absorption, below the Tauc gap or under 0.25 eV in r²SCAN. A nearly gapless cell's index can be a fifth from the others'.", "check_against_measurements": {"summary": "Against measurements on chalcogenide films and glasses, this method's mean error, and its root-mean-square error in a change, were: density 3% low and 4% (32 cases, and 1 with no value); Young's modulus 14% low and 20% (32 cases); index 7% high and 11% (18 cases); dielectric constant κ 4% high and 24% (8 cases, and 2 with no value); Tauc gap 22% low and 29% (27 cases). Over amorphous materials of all sorts, they were 1% high and 2% for 50 bond lengths, and 1% high and 13% for 53 coordination numbers. Between like materials the Tauc gap did no better than predicting no change. There were too few cases to judge dielectric constant κ. No formation energy or thermal conductivity was compared.", "properties": {"density": {"bar": "met", "least_change_taken_as_resolved": "10%"}, "Young's modulus": {"bar": "missed, with an error in a change of 20%, against a bar of 13% and 44% for predicting no change", "least_change_taken_as_resolved": "22%"}, "refractive index": {"bar": "missed, with an error in a change of 11%, against a bar of 3.5% and 22% for predicting no change", "least_change_taken_as_resolved": "13%"}, "mean bond length": {"bar": "missed, with an error in a change of 2.7% among films, against a bar of 2% and 22% for predicting no change", "least_change_taken_as_resolved": "4%"}, "mean coordination number": {"bar": "missed, with an error in a change of 13% (15% among films), against a bar of 10% and 69% for predicting no change", "least_change_taken_as_resolved": "17%"}}, "failed": {"Tauc gap, between like materials": "an error in a change of 29%, against a bar of 9% and 24% for predicting no change"}}, "atoms_in_the_cell": {"Ag": 22, "Se": 49, "Si": 25}, "density_g_per_cm3": 4.905, "youngs_modulus_gpa": 27.975, "mean_coordination": 3.729, "mean_bond_length_angstrom": 2.521, "formation_energy_ev_per_atom": -0.244, "bulk_modulus_gpa": 25.841, "shear_modulus_gpa": 10.6, "failures": [], "structure_from_the_learned_potential": {"cubic_cell_side_angstrom": 13.188, "positions_angstrom": {"Ag": [[7.587, 5.448, 0.772], [10.288, 5.277, 11.241], [11.145, 12.692, 10.452], [1.125, 6.142, 9.901], [9.222, 3.258, 1.609], [12.875, 13.042, 12.724], [5.358, 7.991, 12.482], [4.376, 2.639, 3.439], [0.45, 8.72, 8.663], [1.637, 2.529, 8.055], [12.73, 10.858, 6.899], [9.267, 7.105, 2.365], [0.078, 1.316, 10.304], [4.265, 1.768, 7.656], [4.666, 7.745, 2.231], [6.314, 3.06, 1.212], [1.724, 12.376, 2.471], [10.298, 11.905, 0.012], [6.233, 6.016, 5.501], [10.187, 2.696, 9.949], [3.223, 5.424, 3.08], [4.343, 12.13, 1.232]], "Se": [[7.972, 7.672, 12.666], [2.848, 8.369, 9.916], [1.33, 3.719, 5.242], [6.663, 11.805, 12.537], [6.772, 4.136, 8.693], [1.374, 6.878, 0.148], [7.606, 4.486, 3.357], [12.175, 2.611, 8.176], [4.712, 12.289, 7.82], [2.308, 0.332, 0.108], [13.15, 0.243, 5.332], [4.716, 5.55, 11.425], [9.613, 0.998, 3.366], [12.007, 12.116, 2.049], [2.15, 12.2, 10.047], [2.989, 6.77, 5.288], [6.988, 0.225, 5.668], [1.477, 9.679, 2.847], [8.145, 10.945, 2.923], [10.791, 12.175, 7.886], [9.897, 10.373, 11.111], [11.424, 9.701, 4.565], [0.05, 2.588, 2.015], [8.98, 1.158, 13.184], [12.873, 6.488, 3.313], [0.132, 10.24, 12.001], [12.72, 6.692, 6.858], [3.666, 9.99, 12.948], [4.73, 10.449, 4.496], [8.662, 3.219, 6.531], [9.138, 7.632, 8.788], [5.4, 2.018, 11.602], [1.883, 9.91, 6.704], [5.459, 7.342, 7.725], [5.034, 3.601, 5.802], [12.037, 7.17, 10.62], [9.492, 6.883, 5.189], [2.887, 4.744, 8.607], [6.78, 7.723, 3.523], [10.944, 4.964, 0.562], [7.982, 0.135, 9.654], [3.15, 0.388, 4.648], [5.962, 0.686, 2.221], [3.561, 3.812, 1.181], [0.851, 3.453, 11.884], [6.301, 9.872, 9.797], [11.313, 3.705, 4.375], [11.211, 8.563, 1.037], [8.064, 9.999, 6.392]], "Si": [[8.192, 4.157, 10.532], [6.894, 9.788, 4.426], [2.408, 11.788, 7.763], [9.303, 4.614, 4.845], [7.906, 11.22, 10.685], [10.179, 1.974, 5.381], [1.851, 0.556, 6.648], [6.457, 4.071, 12.118], [4.944, 12.442, 5.57], [2.652, 8.451, 1.225], [0.856, 5.917, 5.155], [8.121, 6.632, 10.61], [1.815, 2.471, 0.602], [3.134, 4.638, 6.368], [7.622, 13.094, 3.524], [11.558, 0.841, 6.87], [12.798, 8.08, 12.549], [7.266, 8.706, 8.098], [2.206, 10.103, 11.062], [11.668, 7.476, 4.974], [7.21, 0.661, 11.716], [6.088, 6.067, 9.63], [11.004, 1.5, 11.981], [12.405, 9.975, 2.457], [12.123, 3.125, 0.049]]}}, "structure_relaxed_by_dft": {"cubic_cell_side_angstrom": 13.297, "positions_angstrom": {"Ag": [[7.553, 5.594, 0.778], [10.379, 5.349, 11.325], [11.327, 12.771, 10.571], [1.202, 6.227, 10.004], [9.244, 3.333, 1.441], [13.076, 13.191, 12.917], [5.429, 8.14, 12.594], [4.532, 2.673, 3.454], [0.577, 8.668, 8.576], [1.607, 2.53, 8.213], [12.891, 10.956, 7.011], [9.295, 7.081, 2.404], [0.169, 1.238, 10.411], [4.209, 1.812, 7.656], [4.65, 7.778, 2.233], [6.343, 3.13, 1.163], [1.386, 12.316, 2.016], [10.47, 11.943, 13.268], [6.28, 6.1, 5.551], [10.169, 2.68, 10.162], [3.207, 5.401, 3.173], [4.212, 12.016, 1.954]], "Se": [[8.065, 7.781, 12.741], [2.849, 8.492, 9.996], [1.333, 3.765, 5.355], [6.585, 12.022, 12.505], [6.842, 4.257, 8.74], [1.395, 6.932, 0.131], [7.709, 4.486, 3.334], [12.243, 2.591, 8.321], [4.766, 12.423, 7.857], [2.565, 0.352, 0.172], [13.295, 0.291, 5.43], [4.778, 5.695, 11.51], [9.663, 1.009, 3.421], [11.962, 12.104, 2.126], [2.173, 12.31, 10.149], [3.019, 6.796, 5.364], [7.006, 0.232, 5.668], [1.428, 9.729, 2.799], [8.147, 11.047, 2.899], [10.947, 12.257, 7.987], [9.925, 10.502, 11.201], [11.52, 9.729, 4.626], [0.135, 2.565, 2.045], [9.111, 1.073, 0.053], [12.992, 6.514, 3.402], [0.12, 10.324, 12.116], [12.796, 6.744, 6.947], [3.688, 10.121, 13.083], [4.721, 10.608, 4.437], [8.755, 3.223, 6.602], [9.214, 7.742, 8.831], [5.514, 2.138, 11.698], [1.941, 10.069, 6.729], [5.495, 7.469, 7.757], [5.09, 3.659, 5.85], [12.176, 7.198, 10.737], [9.556, 6.876, 5.193], [2.938, 4.765, 8.699], [6.787, 7.781, 3.533], [11.109, 4.938, 0.535], [8.116, 0.234, 9.732], [3.158, 0.411, 4.702], [6.027, 0.68, 2.14], [3.605, 3.894, 1.211], [0.897, 3.384, 11.993], [6.394, 10.001, 9.831], [11.404, 3.673, 4.411], [11.292, 8.531, 1.043], [8.059, 10.076, 6.362]], "Si": [[8.271, 4.249, 10.584], [6.896, 9.873, 4.39], [2.464, 11.918, 7.852], [9.382, 4.588, 4.873], [7.951, 11.405, 10.761], [10.268, 1.951, 5.453], [1.89, 0.6, 6.752], [6.558, 4.215, 12.212], [4.947, 12.59, 5.595], [2.661, 8.518, 1.189], [0.863, 5.966, 5.257], [8.197, 6.743, 10.673], [1.896, 2.477, 0.634], [3.169, 4.669, 6.452], [7.649, 13.227, 3.517], [11.681, 0.844, 6.968], [12.922, 8.137, 12.65], [7.33, 8.805, 8.132], [2.215, 10.208, 11.188], [11.743, 7.5, 5.039], [7.326, 0.763, 11.808], [6.15, 6.185, 9.684], [11.147, 1.459, 12.106], [12.431, 9.956, 2.482], [12.268, 3.058, 0.063]]}}, "run_times": ["melt and quench on the learned potential PET-MAD-S 1.6 (with VASP's single points, to correct its pressure), 6 runs (96 to 104 atoms): 6,515 to 7,176 s each on 4 vCPUs (AMD EPYC).", "r²SCAN+rVV10 relaxation in VASP, 6 runs (96 to 104 atoms): 621 to 1,880 s each on 16 vCPUs (AMD EPYC, Intel Xeon).", "r²SCAN response to a field in VASP, 4 runs (96 to 104 atoms): 2,397 to 3,688 s each on 16 vCPUs (AMD EPYC).", "r²SCAN+rVV10 force constants in VASP, 4 runs (96 to 104 atoms): 542 to 699 s each on 16 vCPUs (AMD EPYC).", "r²SCAN+rVV10 elastic constants in VASP, 6 runs (96 to 104 atoms): 767 to 1,086 s each on 16 vCPUs (AMD EPYC, Intel Xeon).", "HSE06 levels in VASP, 4 runs (96 to 104 atoms): 183 to 282 s each on 16 vCPUs (AMD EPYC, Intel Xeon).", "r²SCAN optical spectrum in VASP, 4 runs (96 to 104 atoms): 497 to 859 s each on 16 vCPUs (AMD EPYC)."]}